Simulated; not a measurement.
{"material": "amorphous SiO₂/largely crystalline HfO₂ with an oxide layer of 75% La and 25% Zr", "family": "dipole layers between amorphous silica and largely crystalline hafnia", "design": {"dopant": "La", "codopant": "Zr", "share": 25}, "added_cations_1e14_per_cm2": {"La": 5.44, "Zr": 1.81}, "method": "Learned potentials made this structure. NEP89 quenched the two films, and PET-MAD relaxed them, and then, with every mass set to 25 u, melted the middle of the stack at 5000 K, held it at 3200 K for 4.5 ps, cooled it to 1400 K in 9 ps and then to 100 K, and relaxed it. r²SCAN at 500 eV (PAW, Γ point, dipole correction) then relaxed it for up to 12 steps, towards 0.12 eV/Å. Atoms tagged 0 stayed where the potentials put them, and those tagged 2 moved as one body. The undoped stacks' and crystalline oxides' values were calculated beforehand in the DFT code, with the same PAW files. A threshold shift is the vacuum step of a blank, which is the same stack with a layer of HfO₂, less this stack's.", "check_against_measurements": "This method missed its check: for six elements, differences between mean shifts were 0.32 V off, where 0.25 was allowed and predicting no change gives 0.44. That supports a large change's direction, and not its size. The other quantities are unchecked. No measured shift was compared for Zr.", "limits": "There is no silicon channel, gate metal or fixed charge, and the layer was put at the interface by hand. The potentials have no explicit long-range electrostatics. PET-MAD's energies favour large dipoles more than r²SCAN's do, so it probably exaggerates differences between layers. The slab's free faces can set its gap. The melt's height is fixed by an assumed volume for each oxide, which the added thickness mostly repeats.", "note": "This is one small glass. Its step scatters from glass to glass by 0.6 to 1.2 V, depending on the layer, so only the mean of many is a prediction. A state's shares are as the DFT code divides it among the atoms, and another division would give other shares.", "zero_of_the_shifts": "The blank only adds HfO₂ to HfO₂, which should shift nothing, yet its vacuum step lies 0.26 ± 0.05 V from that of the stack with no layer, for an unknown cause. So the zero of these shifts is unsure by about that much, and those from the blank were mostly more negative than the measured ones.", "threshold_shift_of_all_cells_V": {"mean": -0.582, "standard_error": 0.071, "cells": 128, "mean_from_the_stack_with_no_layer": -0.317}, "r2SCAN": {"vacuum_step_hafnia_less_silica_eV": -1.647, "slab_gap_eV": 3.816, "highest_filled_state_shares": {"O": 0.94, "Si": 0.0, "Hf": 0.03, "La": 0.02, "Zr": 0.0}, "lowest_empty_state_shares": {"O": 0.46, "Si": 0.0, "Hf": 0.53, "La": 0.0, "Zr": 0.0}, "threshold_shift_V": -0.259, "largest_force_left_eV_per_angstrom": 0.138, "dopants": {"La": {"effective_coordination_number": 4.74, "oxygen_bond_angstrom": 2.392, "share_of_its_oxygens_on_Si": 0.28, "share_of_its_oxygens_on_Hf": 0.64}, "Zr": {"effective_coordination_number": 4.56, "oxygen_bond_angstrom": 2.031, "share_of_its_oxygens_on_Si": 0.27, "share_of_its_oxygens_on_Hf": 0.64}}, "Si_O_Si_bridges": 42, "oxygens_on_one_Si": 12, "O_O_bonds": 0}, "structure_from_the_learned_potentials": {"cell_angstrom": [10.5, 10.5, 29.0], "elements": "O O O O O Si O Si O O O O Si O Si O Si O Si O O O O Si O Si Si Si O Si O O O Si O Si Si O Si Si O O Si O O Si O Si O O O O O O O Si Si O O O O Si O O O O O O Si O O Si O Hf O O O O Hf Hf O O Hf O O Hf O O Hf O Hf O O O O O Hf O Hf O O O O O O O Hf O O O Hf Hf Hf O O Hf O Hf Hf O O O Hf Hf Hf O O O O O O Hf Hf Hf O O Hf O O O O O O Hf La O La O O La O O Zr La O Zr O O O La La O O O O", "tags": "000101110101011001100000000101101110000000101101110011000101111110111101122221211211221121212222121122221221211221121212221111222112111211111212111111111111111111111", "positions_angstrom": [[1.98, 3.914, 7.798], [7.871, 2.614, 7.916], [5.545, 5.747, 6.42], [4.882, 7.962, 10.096], [4.013, 0.08, 5.84], [0.879, 1.502, 11.974], [3.417, 7.594, 15.453], [2.203, 5.588, 10.781], [9.98, 6.447, 5.038], [7.469, 0.751, 11.91], [4.756, 4.007, 8.188], [3.739, 8.472, 12.492], [0.583, 4.335, 8.528], [6.938, 9.626, 9.829], [3.523, 8.321, 10.912], [0.914, 9.46, 8.777], [7.845, 2.907, 6.301], [1.933, 5.292, 12.381], [1.987, 0.043, 9.397], [8.814, 4.104, 5.78], [8.344, 1.584, 5.465], [6.611, 7.559, 8.097], [1.002, 4.284, 5.384], [5.262, 9.753, 6.456], [1.362, 9.98, 6.264], [8.335, 0.04, 5.988], [10.143, 5.045, 5.878], [8.285, 1.83, 12.829], [5.351, 8.254, 5.832], [2.45, 4.027, 13.249], [9.837, 1.974, 12.302], [2.798, 0.661, 8.091], [7.292, 3.174, 12.593], [8.127, 10.352, 10.653], [1.267, 0.284, 12.972], [9.176, 7.733, 5.676], [5.084, 4.227, 6.618], [10.095, 8.07, 6.973], [2.203, 3.553, 6.21], [0.196, 9.522, 7.329], [6.27, 3.27, 6.05], [4.989, 9.603, 8.043], [1.502, 0.286, 14.588], [9.394, 0.018, 7.243], [8.786, 1.032, 9.756], [4.788, 3.91, 9.825], [2.123, 1.965, 5.905], [2.124, 8.319, 16.113], [6.576, 8.12, 12.596], [3.508, 4.776, 10.339], [6.756, 10.362, 6.327], [8.835, 9.25, 5.059], [2.413, 7.174, 10.6], [2.983, 0.808, 15.009], [10.26, 2.956, 8.7], [2.582, 0.539, 6.492], [6.294, 7.138, 6.55], [3.017, 9.767, 10.361], [7.734, 7.048, 5.869], [4.067, 3.805, 13.428], [8.444, 3.644, 10.324], [7.451, 4.374, 11.366], [4.749, 2.432, 10.448], [7.982, 5.578, 12.276], [1.238, 1.103, 10.435], [10.331, 5.324, 7.481], [1.913, 2.691, 12.448], [0.918, 5.079, 9.925], [8.805, 2.529, 9.207], [5.685, 10.5, 13.796], [3.7, 4.014, 5.802], [5.882, 8.681, 9.052], [8.476, 7.241, 20.369], [1.717, 7.24, 22.434], [5.214, 0.558, 23.962], [10.466, 0.871, 22.136], [5.213, 3.365, 23.9], [1.818, 7.392, 20.32], [8.717, 1.99, 22.429], [6.751, 0.342, 15.564], [2.635, 9.382, 17.285], [1.714, 0.558, 23.957], [3.613, 2.502, 19.454], [8.27, 0.754, 17.09], [5.218, 8.618, 23.908], [5.218, 7.242, 22.438], [5.285, 6.793, 20.394], [1.767, 2.396, 20.283], [3.467, 9.906, 23.533], [10.21, 8.587, 18.899], [10.468, 9.908, 23.532], [5.07, 5.14, 16.367], [3.466, 0.872, 22.142], [8.717, 5.805, 23.959], [5.212, 5.804, 23.962], [6.97, 8.65, 21.957], [5.066, 7.208, 16.718], [10.466, 6.124, 22.14], [9.457, 2.093, 16.253], [0.019, 3.002, 17.687], [1.715, 5.804, 23.955], [3.466, 6.125, 22.139], [1.713, 3.365, 23.894], [6.966, 6.126, 22.146], [3.469, 2.596, 17.318], [3.46, 3.394, 21.944], [10.464, 4.654, 23.524], [6.124, 7.064, 15.027], [10.466, 8.645, 21.954], [4.378, 4.376, 19.302], [0.027, 3.294, 19.673], [3.462, 4.654, 23.526], [5.215, 1.99, 22.433], [1.449, 10.195, 20.165], [5.425, 2.211, 15.229], [6.968, 9.908, 23.538], [5.424, 1.942, 20.211], [1.715, 1.99, 22.426], [10.041, 10.025, 20.232], [1.72, 8.616, 23.903], [8.715, 3.366, 23.898], [10.461, 3.396, 21.941], [3.323, 5.956, 19.793], [3.927, 0.508, 16.862], [3.008, 9.176, 19.447], [7.915, 9.975, 19.554], [6.964, 3.399, 21.947], [6.966, 0.875, 22.148], [8.718, 8.617, 23.911], [9.206, 1.626, 20.135], [9.471, 6.162, 17.852], [6.964, 4.655, 23.531], [7.084, 1.337, 18.964], [6.663, 8.41, 19.779], [9.287, 4.779, 20.076], [8.721, 0.559, 23.959], [10.312, 6.556, 19.566], [1.388, 5.041, 19.353], [7.488, 3.158, 18.464], [5.821, 0.87, 17.482], [3.398, 0.607, 18.792], [3.475, 8.648, 21.952], [0.401, 1.196, 15.317], [8.718, 7.244, 22.439], [6.978, 4.896, 19.753], [6.697, 7.523, 17.946], [7.352, 5.095, 14.62], [6.085, 4.653, 10.546], [1.292, 9.233, 15.026], [9.03, 8.238, 16.801], [9.19, 9.36, 11.276], [4.981, 9.376, 19.702], [4.093, 3.586, 15.674], [8.664, 7.988, 13.022], [9.032, 3.856, 15.496], [5.211, 8.545, 13.859], [8.17, 1.53, 14.413], [7.938, 9.318, 15.074], [2.079, 4.117, 14.836], [0.31, 5.197, 16.221], [4.826, 1.68, 12.57], [5.191, 9.404, 16.071], [9.115, 6.572, 15.021], [3.642, 7.218, 18.328], [1.017, 7.339, 16.688]]}, "structure_after_r2SCAN": {"cell_angstrom": [10.5, 10.5, 29.0], "elements": "O O O O O Si O Si O O O O Si O Si O Si O Si O O O O Si O Si Si Si O Si O O O Si O Si Si O Si Si O O Si O O Si O Si O O O O O O O Si Si O O O O Si O O O O O O Si O O Si O Hf O O O O Hf Hf O O Hf O O Hf O O Hf O Hf O O O O O Hf O Hf O O O O O O O Hf O O O Hf Hf Hf O O Hf O Hf Hf O O O Hf Hf Hf O O O O O O Hf Hf Hf O O Hf O O O O O O Hf La O La O O La O O Zr La O Zr O O O La La O O O O", "tags": "000101110101011001100000000101101110000000101101110011000101111110111101122221211211221121212222121122221221211221121212221111222112111211111212111111111111111111111", "positions_angstrom": [[1.98, 3.914, 7.798], [7.871, 2.614, 7.916], [5.545, 5.747, 6.42], [4.812, 7.942, 10.019], [4.013, 0.08, 5.84], [0.735, 1.435, 11.842], [2.888, 6.84, 15.407], [2.193, 5.585, 10.785], [9.98, 6.447, 5.038], [7.41, 0.585, 11.738], [4.756, 4.007, 8.188], [3.888, 8.517, 12.437], [0.583, 4.335, 8.528], [6.987, 9.55, 9.722], [3.508, 8.323, 10.901], [0.914, 9.46, 8.777], [7.845, 2.907, 6.301], [1.931, 5.23, 12.372], [1.975, 0.049, 9.372], [8.814, 4.104, 5.78], [8.344, 1.584, 5.465], [6.611, 7.559, 8.097], [1.002, 4.284, 5.384], [5.262, 9.753, 6.456], [1.362, 9.98, 6.264], [8.335, 0.04, 5.988], [10.143, 5.045, 5.878], [8.14, 1.636, 12.706], [5.351, 8.254, 5.832], [2.342, 3.891, 13.194], [9.71, 1.821, 12.248], [2.798, 0.661, 8.091], [7.212, 2.998, 12.534], [8.179, 10.231, 10.559], [1.246, 0.16, 12.699], [9.176, 7.733, 5.676], [5.084, 4.227, 6.618], [10.095, 8.07, 6.973], [2.203, 3.553, 6.21], [0.196, 9.522, 7.329], [6.27, 3.27, 6.05], [4.989, 9.603, 8.043], [1.417, -0.084, 14.296], [9.394, 0.018, 7.243], [8.849, 0.931, 9.679], [4.703, 3.841, 9.809], [2.123, 1.965, 5.905], [1.752, 7.908, 15.791], [6.844, 7.945, 12.171], [3.495, 4.818, 10.296], [6.756, 10.362, 6.327], [8.835, 9.25, 5.059], [2.359, 7.192, 10.673], [2.839, 0.564, 14.743], [10.26, 2.956, 8.7], [2.582, 0.539, 6.492], [6.294, 7.138, 6.55], [3.0, 9.807, 10.392], [7.734, 7.048, 5.869], [3.922, 3.499, 13.337], [8.432, 3.503, 10.319], [7.389, 4.175, 11.326], [4.52, 2.36, 10.394], [7.952, 5.371, 12.215], [1.188, 1.14, 10.312], [10.331, 5.324, 7.481], [1.707, 2.644, 12.339], [0.896, 5.1, 9.924], [8.827, 2.441, 9.176], [5.576, 10.43, 13.559], [3.7, 4.014, 5.802], [5.865, 8.654, 9.029], [8.05, 6.828, 20.066], [1.313, 6.804, 22.127], [4.811, 0.121, 23.655], [10.063, 0.434, 21.829], [4.81, 2.928, 23.593], [1.408, 6.943, 20.036], [8.314, 1.554, 22.122], [6.505, 0.19, 15.362], [2.277, 8.988, 16.937], [1.311, 0.121, 23.65], [3.241, 2.075, 19.176], [8.041, 0.46, 16.844], [4.814, 8.181, 23.601], [4.814, 6.805, 22.132], [4.88, 6.376, 20.095], [1.371, 1.987, 19.989], [3.064, 9.469, 23.227], [9.825, 8.161, 18.649], [10.065, 9.471, 23.225], [4.949, 4.821, 16.274], [3.062, 0.435, 21.835], [8.313, 5.368, 23.652], [4.808, 5.367, 23.655], [6.567, 8.213, 21.65], [4.685, 6.896, 16.347], [10.063, 5.687, 21.833], [9.336, 1.679, 15.952], [-0.222, 2.582, 17.433], [1.311, 5.367, 23.648], [3.062, 5.688, 21.832], [1.309, 2.928, 23.588], [6.562, 5.689, 21.84], [3.26, 2.156, 17.068], [3.056, 2.957, 21.638], [10.06, 4.217, 23.217], [5.772, 6.672, 14.674], [10.062, 8.208, 21.647], [3.915, 3.973, 18.985], [-0.345, 2.912, 19.387], [3.059, 4.218, 23.219], [4.812, 1.553, 22.126], [1.07, 9.765, 19.905], [5.407, 2.036, 15.108], [6.564, 9.471, 23.231], [5.046, 1.524, 19.909], [1.312, 1.553, 22.119], [9.676, 9.618, 19.932], [1.316, 8.179, 23.596], [8.312, 2.929, 23.591], [10.058, 2.959, 21.634], [2.966, 5.587, 19.502], [3.631, 0.066, 16.61], [2.639, 8.763, 19.149], [7.545, 9.558, 19.207], [6.561, 2.962, 21.64], [6.563, 0.438, 21.841], [8.314, 8.18, 23.604], [8.781, 1.242, 19.837], [9.028, 5.757, 17.589], [6.561, 4.218, 23.224], [6.768, 0.988, 18.724], [6.272, 8.043, 19.493], [8.88, 4.368, 19.804], [8.318, 0.122, 23.652], [9.903, 6.148, 19.297], [0.929, 4.666, 18.942], [7.077, 2.794, 18.133], [5.531, 0.407, 17.246], [3.006, 0.175, 18.508], [3.072, 8.211, 21.645], [0.235, 0.582, 15.153], [8.314, 6.807, 22.132], [6.615, 4.61, 19.299], [6.307, 7.138, 17.683], [7.171, 4.73, 14.522], [6.033, 4.488, 10.53], [1.351, 8.806, 14.467], [8.535, 7.864, 16.576], [9.267, 9.262, 11.178], [4.589, 8.988, 19.478], [3.975, 3.278, 15.555], [8.888, 7.565, 12.69], [9.02, 3.479, 15.188], [5.61, 8.378, 13.541], [8.039, 1.205, 14.257], [7.433, 8.963, 14.763], [1.942, 3.892, 14.767], [0.107, 4.884, 16.095], [4.271, 1.259, 12.347], [4.818, 9.013, 15.744], [8.807, 6.274, 14.806], [3.274, 6.889, 18.092], [0.42, 7.206, 16.306]]}, "run_times": ["melt and quench of 2 cells with the learned potential PET-MAD, 64 runs (165 atoms): 2,070 to 5,464 s each on 4 vCPUs (AMD EPYC, Intel Xeon).", "r²SCAN relaxation, 128 runs (165 atoms): 116 to 907 s each on 16 vCPUs (AMD EPYC, Intel Xeon).", "HSE06 single point, 4 runs (165 atoms): 551 to 879 s each on 16 vCPUs (AMD EPYC, Intel Xeon)."]}